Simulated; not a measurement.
{"formula": "CaRu4Ge6", "space_group": "I-42m", "property": "Mössbauer parameters", "of": {"nucleus": "99Ru"}, "method": {"name": "r²SCAN", "program": "dft", "known_error": "In our tests its isomer shifts missed 11 measured ones by 0.06 mm/s on average, of a range of 1.9."}, "notes": ["The parameters are for atoms at rest. Velocities are for the γ ray of 89.4 keV. The coupling is eQVzz, for the excited level's tabulated quadrupole moment Q of +231 mb (Stone, IAEA, INDC(NDS)-0833, 2021).", "The isomer shift is against Ru metal, from the density at the nucleus by a straight line that is fitted to the measured shifts of 11 sites. Four of those are complex ions, which we calculated in salts of our own choice. We haven't compared this nucleus's calculated couplings with measured ones."], "values": {"sites": {"Ru": {"isomer_shift_mm_per_s": -0.35, "quadrupole_coupling_mm_per_s": 0.52, "Vzz_1e21_V_per_m2": 6.75, "asymmetry": 0.07, "Vzz_axis": "at 88° to its shortest bond (to Ge)"}}}, "structure": {"cell": {"a": 6.486, "c": 9.147}, "sites": [["Ca", "2a", 0, 0, 0], ["Ru", "8i", 0.1701, 0.1701, 0.4127], ["Ge", "4c", 0, 0.5, 0], ["Ge", "8i", 0.1794, 0.1794, 0.7023]], "relaxed_in": "r²SCAN", "starting_structure": "a calculated one from the Open Quantum Materials Database"}, "ground_state": {"method": "r²SCAN", "program": "dft", "energy_above_hull_meV_per_atom": 91, "magnetic_order": "none"}, "notes_on_the_results": {"notes": ["By Löwdin's projections, Ru's d orbitals hold 7.49 electrons, and dxy + dx²−y² − (dxz + dyz)/2 − dz² is −0.08, with z along the axis of Vzz. These counts move charge from anions to cations, so they compare only between sites with like neighbours, and to about 0.03 electron. A positive imbalance makes Vzz more positive, but uneven p orbitals, which aren't counted, often outweigh it."]}, "run_times": {"this_property": ["r²SCAN single point with electric field gradients (11 atoms, 10×10×10 k-mesh): 29 s on 16 vCPUs (Intel Xeon).", "r²SCAN single point with electric field gradients (11 atoms, 8×8×8 k-mesh): 21 s on 4 vCPUs (AMD EPYC).", "r²SCAN single point (11 atoms, 8×8×8 k-mesh): 31 s on 4 vCPUs (AMD EPYC).", "Together these used 11 vCPU-minutes."]}}